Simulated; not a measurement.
{"formula": "Ba2OSe", "space_group": "Pmn2_1", "property": "point defect", "of": {"defect": "N on Se's site"}, "method": {"name": "HSE06 supercell at one k-point, with the atoms held where r²SCAN+rVV10 left them after a search in PBEsol, and corrected for its size", "program": "VASP 6.6.1, with our DFT code for the band gap and the permittivities, and pydefect 0.10.1 for the correction"}, "notes": ["Charges from +1 to −1 were calculated, in a supercell of 48 atoms whose images lie 10.7 Å apart. There, at one mean-value k-point, away from Γ, VASP relaxed eleven defect structures with PBEsol, and then, with r²SCAN+rVV10, the best at each charge that the defect held. A relaxation stops, often at its first step in the second functional, once it is predicted to gain under 4 meV more in the first or 8 meV in the second, and that gain is counted. One that runs out of steps may have up to 50 meV left. The size correction (after Kumagai and Oba) uses a static permittivity of 13 to 22 by axis.", "Each charge's spin was chosen at a k-point that splits degenerate levels, and in PBEsol unless another came close there, so a higher one may be the true one. Only the nearest neighbours are listed, so longer bonds may be left out.", "The remaining notes are on the crystal's structure and ground state.", "The gap in r²SCAN+rVV10 is typically 20 to 30% too narrow, by our tests."], "caution": "Some of these results are doubtful; see the notes after them.", "values": {"host_band_gap_eV": 2.9, "stable_charges": [1, 0, -1], "transition_levels": [{"charges": "+1/0", "above_valence_band_eV": 0.7, "below_conduction_band_eV": 2.2}, {"charges": "0/-1", "above_valence_band_eV": 1.58, "below_conduction_band_eV": 1.32}]}, "structure": {"cell": {"a": 4.107, "b": 8.483, "c": 6.553}, "sites": [["Ba", "2a", 0, 0.07, 0], ["Ba", "2a", 0, 0.6508, 0.0856], ["O", "2a", 0, 0.1251, 0.6207], ["Se", "2a", 0, 0.6479, 0.5933]], "relaxed_in": "r²SCAN+rVV10", "starting_structure": "a calculated one from the Open Quantum Materials Database"}, "ground_state": {"method": "r²SCAN+rVV10", "program": "our DFT code", "energy_above_hull_meV_per_atom": 104, "magnetic_order": "none"}, "notes_on_the_results": {"notes": ["VASP then ran HSE06 on three of the defect's structures and on the perfect cell, with the atoms held. Those are the states that were stable in r²SCAN or might become so, and the hybrid hasn't tested any other charge. The valence-band top is the perfect cell's highest level, moved by r²SCAN's step from its k-point to the true top, and the gap of 2.9 eV is HSE06's by our DFT code.", "As the Fermi level rises through the gap, the defect's charge goes from +1 to 0, then −1. (+1/0) lies 0.70 eV above the valence-band top and 2.20 eV below the conduction-band bottom. (0/−1) lies 1.58 eV above the valence-band top and 1.32 eV below the conduction-band bottom.", "Counting from the valence-band top, the study from r²SCAN+rVV10's energies, in the same gap, has (+1/0) at 0.60 eV; (0/−1) at 1.52 eV.", "At a charge of −1, it has 6 Ba at 2.74 to 3.50 Å, where Se had 6 Ba at 3.21 to 3.33 Å. At a charge of 0, with one unpaired electron and 88% of the atoms' spin on one N, it has 5 Ba at 2.68 to 3.30 Å, where Se had 6 Ba at 3.21 to 3.33 Å (of which 1 Ba is now 3.68 Å away), and one Ba atom has moved 0.8 Å towards the defect's site. At a charge of +1, with two unpaired electrons and 93% of the atoms' spin on one N, it has 6 Ba at 3.07 to 3.44 Å, where Se had 6 Ba at 3.21 to 3.33 Å.", "HSE06 often makes so wide a gap too narrow, by a few tenths of an eV or, in the widest, by over 2 eV, so levels may lie further from one edge or both than is given, and one just inside the true gap may be missed.", "The remaining notes are on the crystal's structure and ground state.", "Another structure of this formula, one built by analogy with a form of Ba₂OTe, in space group P4/nmm, lies 75 meV per atom below the crystal."], "on_the_method": {"known_error": "Only two deep acceptors' levels were checked, which were 0.06 and 0.13 eV deeper than measured."}}, "run_times": {"this_property": ["Our DFT code, r²SCAN single point, 2 runs (8 atoms): 15 s (54 k-points) and 27 s (168 k-points) on 4 vCPUs (Intel Xeon).", "Our DFT code, r²SCAN single point with band energies, 3 runs (8 atoms): from 15 s (54 k-points, bands at 4 k-points) to 45 s (54 k-points, bands at 84 k-points) on 4 vCPUs (Intel Xeon), summing to 77 s.", "Our DFT code, HSE06 single point with band energies (8 atoms, 54 k-points, bands at 4 k-points): 80 s on 16 vCPUs (Intel Xeon).", "Our DFT code, r²SCAN DFPT Γ-point phonons, permittivity and Born charges with their ground state (8 atoms, 72 k-points, further k-points of its own for the field's response): 55 s on 16 vCPUs (Intel Xeon).", "pydefect, finite-size charge corrections, 12 runs: 2 to 3 s each on 4 vCPUs (AMD EPYC), summing to 25 s.", "Its runs, timed or not, include those on the perfect crystal, and the semilocal search for the defect's structures."]}}